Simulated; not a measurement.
{"formula": "SrCa5S6", "space_group": "C2/m", "property": "point defect", "of": {"defect": "La on Ca's site", "site": ["Ca", "4g", 0, 0.3331, 0]}, "method": {"name": "r²SCAN supercell at one k-point, searched from several starting structures in PBEsol, corrected for its size, and set against HSE06's band edges", "program": "VASP 6.6.1, with our DFT code for the band edges and the permittivity, and pydefect 0.10.1 for the correction"}, "notes": ["Charges from +1 to −3 were calculated, in a supercell of 48 atoms whose images lie 10.8 Å apart. There, at one mean-value k-point, away from Γ, VASP relaxed 22 defect structures with PBEsol, and then, with r²SCAN, the best at each charge that the defect held. A relaxation stops, often at its first step in the second functional, once it is predicted to gain under 4 meV more in the first or 8 meV in the second, and that gain is counted. One that runs out of steps may have up to 50 meV left. The size correction (after Kumagai and Oba) uses a static permittivity of 11.0. Of three sites it is on the one that is lowest at a charge of +1, by 0.00 and 0.01 eV in PBEsol. Its other charges were started only there, and on another site its levels may differ.", "The remaining notes are on the crystal's structure and ground state.", "The gap in r²SCAN is typically 20 to 30% too narrow, by our tests."], "caution": "Some of these results are doubtful; see the notes after them.", "values": {"host_band_gap_eV": 3.42, "stable_charges": [1, 0], "further_charges_may_be_stable": true, "transition_levels": [{"charges": "+1/0", "above_valence_band_eV": 3.38, "below_conduction_band_eV": 0.05, "kind": "shallow donor"}], "formation_energy_with_fermi_level_at_valence_band_top_eV": {"+1": -2.58, "0": 0.8}, "formation_energy_with_fermi_level_in_mid_gap_eV": -0.86, "growth_for_these_energies": {"favours_the_defect": "most", "chemical_potentials_from_elements_at_0_K_eV": {"La": 0.0, "Ca": -0.05}, "in_equilibrium_with": ["the phases into which the crystal would decompose, in its place", "solid CaS from the Materials Project", "solid LaS from the Materials Project"]}}, "structure": {"cell": {"a": 7.053, "b": 12.215, "c": 7.05, "beta": 109.49}, "sites": [["Sr", "2a", 0, 0, 0], ["Ca", "2d", 0, 0.5, 0.5], ["Ca", "4g", 0, 0.3331, 0], ["Ca", "4h", 0, 0.1664, 0.5], ["S", "4i", 0.2561, 0, 0.7447], ["S", "8j", 0.2446, 0.3294, 0.746]], "relaxed_in": "r²SCAN", "starting_structure": "a calculated one from the Alexandria database"}, "ground_state": {"method": "r²SCAN", "program": "our DFT code", "energy_above_hull_meV_per_atom": 10, "magnetic_order": "none"}, "notes_on_the_results": {"notes": ["Aligned by the mean electrostatic potential, HSE06's valence-band top lies 0.40 eV below r²SCAN's, and its conduction-band bottom 0.20 eV above r²SCAN's, whose gap is 2.82 eV with the supercell's settings. Unless it is said below, a deep level stays put while those edges move, so its depth changes by that edge's shift.", "The level (+1/0) is shallow: no deeper state of its electron was found by a search that began in PBEsol, and a hydrogen-like model with a calculated band mass of 0.43 free-electron masses binds it by roughly 0.048 eV.", "At a charge of +1, it has 6 S at 2.89 Å, where Ca had 6 S at 2.87 Å.", "These energies put the crystal 10 meV per atom above its competing phases of other formulas, which is within the functional's error, so it is taken as level with them, which narrows the chemical potentials' range or fixes them.", "Where La has a partly filled d or f shell, its levels are less sure, since r²SCAN misplaces such a shell. At a charge of −1 the extra electrons spread widely from each of the search's usual starting structures that settled in PBEsol, whose conduction band lies too low. So four distorted starting structures were relaxed again at a k-point where that band lies 0.42 eV higher. None gave a settled structure with those electrons localised in the gap. A DX centre isn't ruled out.", "With the Fermi level at the valence-band top, the formation energy is 4.62 eV at a charge of −1, 8.63 eV at −2 and 12.95 eV at −3. By these runs those charges are never stable, and in a larger cell the defect may not keep them.", "With the Fermi level less than 2.58 eV above the valence-band top its energy is below zero, so it would form until it had pushed the Fermi level back.", "Only the nearest neighbours are listed, so longer bonds may be left out. HSE06 often makes so wide a gap too narrow, by a few tenths of an eV or, in the widest, by over 2 eV, so levels may lie further from one edge or both than is given, and one just inside the true gap may be missed. The edges' error also passes into the formation energies of charged states, and of those with a shallow or localised carrier."], "on_the_method": {"known_error": "Twenty donors' levels were 0.15 eV from measured ones on average, but the seven deeper than 0.1 eV were 0.4 off and the worst 1.4; formation energies were 0.5 eV off for Schottky and Frenkel pairs, nearly all in halides, and a like calculation of neutral oxygen vacancies was 0.8 eV off."}}, "run_times": {"this_property": ["Our DFT code, r²SCAN single point (12 atoms, 36 k-points): 7 s on 4 vCPUs (AMD EPYC).", "Our DFT code, HSE06 single point with band energies (12 atoms, 36 k-points, bands at 1 k-point): 30 s on 16 vCPUs (AMD EPYC).", "Our DFT code, r²SCAN single point with band energies (12 atoms, 4×4×4 k-mesh, bands at 4 k-points): 8 s on 4 vCPUs (AMD EPYC).", "Our DFT code, r²SCAN DFPT Γ-point phonons, permittivity and Born charges with their ground state (12 atoms, 36 k-points, further k-points of its own for the field's response): 26 s on 16 vCPUs (AMD EPYC).", "pydefect, finite-size charge corrections, 26 runs: 2 to 4 s each on 4 vCPUs, summing to 67 s.", "Its runs, timed or not, include those on the perfect crystal, and any on an element, but not those behind its hull of competing phases."]}}